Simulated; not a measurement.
{"material": "amorphous Ge₂₀Te₄₅S₃₅", "nominal_atomic_percent": {"Ge": 20.0, "S": 35.0, "Te": 45.0}, "how_its_cells_were_made": "A learned potential (a NEP) cooled 6 melts of about 100 atoms (starting temperature 1200 K) at 0.7 K/ps, under 0.3 GPa, and another, PET-MAD, annealed them. VASP, in r²SCAN+rVV10 without spin, then relaxed each glass's atoms and volume at 0 K. The melts were cooled under a load, which was chosen to bring six trial glasses near their measured densities. So fast a quench leaves more disorder than a real glass has, and the composition may really crystallise or unmix.", "caution": "Some of these results are doubtful; see the notes after them.", "cell": "Number 6 of 6. One cell's values scatter about the glass's.", "atoms_in_the_cell": {"Ge": 20, "S": 35, "Te": 45}, "structure": {"method": "A learned potential's quench, last relaxed in r²SCAN+rVV10 by our DFT code.", "cubic_cell_side_angstrom": 14.696, "positions_angstrom": {"Ge": [[8.0, 1.44, 2.17], [1.73, 2.54, 2.78], [10.47, 8.76, 13.98], [13.85, 3.32, 4.87], [14.09, 4.69, 1.72], [3.36, 7.71, 13.6], [7.65, 3.19, 14.04], [0.34, 5.87, 13.28], [2.61, 5.13, 0.94], [14.41, 0.14, 6.22], [6.24, 0.28, 4.91], [12.36, 2.25, 7.92], [10.28, 7.06, 6.16], [2.88, 0.44, 5.17], [8.62, 6.12, 12.6], [8.98, 12.08, 0.44], [5.81, 5.65, 12.45], [9.57, 3.85, 7.26], [10.21, 0.68, 14.35], [6.36, 14.4, 1.4]], "S": [[1.04, 6.14, 2.13], [8.12, 1.05, 13.54], [0.06, 12.53, 10.19], [5.64, 3.51, 13.07], [3.62, 3.47, 2.02], [2.06, 0.36, 3.09], [0.04, 2.57, 1.36], [1.54, 1.31, 6.7], [1.32, 3.78, 4.55], [3.86, 6.45, 11.8], [10.64, 13.17, 14.11], [10.56, 1.94, 6.67], [6.9, 12.74, 14.67], [7.32, 5.72, 10.82], [13.33, 1.18, 4.52], [4.64, 1.8, 5.26], [13.17, 5.49, 14.53], [1.15, 7.96, 13.68], [10.47, 7.28, 1.01], [7.47, 3.1, 7.66], [5.64, 13.47, 3.33], [13.57, 3.92, 6.98], [7.0, 6.76, 14.01], [7.3, 3.46, 1.53], [13.33, 0.26, 8.15], [4.16, 6.68, 0.73], [1.88, 4.32, 13.7], [10.2, 1.31, 1.79], [8.68, 10.1, 14.14], [9.72, 5.05, 5.36], [9.5, 4.22, 13.34], [11.87, 2.8, 9.95], [8.03, 1.5, 4.38], [12.65, 4.62, 3.43], [10.14, 7.58, 12.07]], "Te": [[13.46, 14.61, 11.98], [1.08, 9.2, 4.39], [7.83, 2.26, 9.92], [14.21, 5.62, 10.85], [11.7, 12.94, 3.25], [11.87, 12.02, 5.83], [12.69, 9.83, 13.19], [9.0, 12.34, 3.02], [5.71, 5.64, 6.18], [12.67, 7.81, 7.19], [0.94, 10.83, 11.51], [3.21, 12.65, 5.83], [3.79, 6.89, 4.66], [8.51, 7.64, 2.37], [2.44, 9.32, 9.6], [9.1, 10.93, 8.96], [2.64, 4.45, 8.07], [9.73, 0.28, 10.09], [1.32, 3.59, 10.25], [9.08, 7.43, 8.36], [5.22, 14.52, 12.02], [4.99, 10.02, 2.13], [2.77, 13.35, 8.58], [2.55, 0.17, 11.41], [11.82, 11.39, 9.32], [8.29, 12.75, 10.85], [2.39, 10.69, 1.35], [13.16, 8.82, 3.51], [4.7, 10.88, 9.65], [4.79, 9.48, 4.82], [4.64, 9.98, 13.43], [2.39, 12.71, 13.59], [12.73, 9.04, 10.48], [6.85, 13.63, 7.05], [9.59, 8.96, 4.48], [6.33, 9.37, 11.34], [12.98, 10.78, 1.7], [10.61, 5.09, 9.31], [0.07, 12.29, 5.67], [4.68, 6.28, 8.63], [5.16, 0.24, 8.78], [4.33, 0.54, 14.67], [14.49, 13.44, 14.28], [12.27, 1.92, 13.49], [0.42, 7.14, 6.2]]}}, "density": {"method": "The volume that VASP's r²SCAN+rVV10 gave after the learned potential's quench.", "known_error": "It was about 4% under the measured density in 32 chalcogenide glasses and films.", "g_per_cm3": 4.35}, "thermal_conductivity": {"method": "Calculated by the harmonic theory of Allen and Feldman, in r²SCAN+rVV10 without spin, by our plane-wave PAW DFT code. That relaxed the cell's atoms again at its volume, to 0.003 eV/Å, and found its force constants by perturbation theory, at 300 eV and Γ. They were interpolated to 4×4×4 wavevectors, with the long-ranged forces of the Born charges. A mode's diffusivity sums its couplings to the others by the heat flux, and we gave that sum's delta function a Gaussian's standard deviation of 0.43 meV, which is four spacings of the lower half of the modes. The modes have Bose–Einstein statistics, and the structure is frozen at every temperature. Anharmonicity, the long free paths of sound waves, any electrons' heat and a film's interfaces are left out.", "known_error": "It usually reads low, and it failed its check on changes. For about 35 chalcogenide glasses and films at room temperature, it gave a median of about 0.75 of the measured value, and 0.6 to 1.15 for eight in ten. Most bulk selenides read about 0.7, as did Ge₂Sb₂Te₅, the best-measured film, while one laboratory's films and two Te-rich glasses mostly read high. It followed the changes among bulk Ge–Ga–Se glasses, but among like tellurides it did worse than assuming none. Other temperatures are unchecked, and many such glasses soften or crystallise below 600 K.", "at_300_k_w_per_m_k": 0.133, "along_x_y_and_z_at_300_k_w_per_m_k": [0.125, 0.139, 0.134], "by_temperature_w_per_m_k": {"100 K": 0.119, "150 K": 0.126, "200 K": 0.13, "250 K": 0.131, "300 K": 0.133, "400 K": 0.134, "500 K": 0.134, "600 K": 0.135}}, "dielectric_response": {"method": "Perturbation theory in r²SCAN+rVV10 by our DFT code, on one shifted k-point, with the ions' part from the harmonic modes at Γ. One soft mode can dominate that part in a cell.", "known_error": "These weren't checked against measurements, and defect levels in a quenched cell's gap can inflate them. In 99 chalcogenide cells the electronic constant was a median 6% above that of a method in VASP, and the static one 9%. In this cell, the program warned that the k-points may be too few for this response.", "electronic_dielectric_constant": 9.83, "static_dielectric_constant": 18.5, "mean_born_charges_e": {"Ge": 2.74, "S": -1.67, "Te": 0.08}}, "notes_on_the_results": {"caution": ["Some or all of this glass's cells have partly unmixed, into domains about as wide as a cell. So the values can depend on the cell's size, and needn't be a uniform glass's. "]}, "run_times": ["r²SCAN+rVV10 relaxation, perturbation theory with a field and Allen–Feldman sums in our DFT code (100 atoms): 1,032 s on 16 vCPUs (AMD EPYC)."]}